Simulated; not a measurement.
{"formula": "TiSi2", "space_group": "Cmcm", "property": "dilute substitutional solute", "of": {"solute": "Sr"}, "method": {"name": "r²SCAN supercell, relaxed in a fixed cell and corrected for its strain", "program": "dft", "known_error": "In pure non-magnetic metals, plain r²SCAN missed 22 measured heats of solution by 0.13 eV on average and up to 0.5, 32 changes of volume by 0.6 Å³ and up to 3.8, with transition metals' the worst, and 18 bindings with a vacancy by 0.07 eV and up to 0.2, and all three heats at saturation were 0.3 to 0.7 eV too high; no compound was checked."}, "notes": ["One atom of Sr took the place of one of Ti or Si in a supercell of 54 atoms that repeats every 9.3 Å, and the atoms were relaxed in the fixed cell. Each of three unlike sites was calculated.", "No site between the atoms was calculated. Each relaxation kept its starting symmetry, so a lower form with less would have been missed. Zero-point motion and the entropy of vibrations are left out.", "An element's sites are numbered in the order in which the structure lists them."], "caution": "Some of these results are doubtful; see the notes after them.", "values": {"replaces": "Ti", "heat_of_solution_from_its_element_eV": 2.75, "chemical_potential_of_the_replaced_atom_for_that_heat_from_its_element_eV": -1.64, "heat_of_solution_at_saturation_eV": 4.02, "change_of_volume_Å3_per_solute_atom": 20.4}, "structure": {"cell": {"a": 3.526, "b": 13.509, "c": 3.567}, "sites": [["Ti", "4c", 0, 0.1032, 0.25], ["Si", "4c", 0, 0.4417, 0.25], ["Si", "4c", 0, 0.7503, 0.25]], "relaxed_in": "r²SCAN", "starting_structure": "a calculated one from the Materials Project"}, "ground_state": {"method": "r²SCAN", "program": "dft", "energy_above_hull_meV_per_atom": 0, "magnetic_order": "none"}, "notes_on_the_results": {"notes": ["Its heat of solution on Ti is 2.75 eV, counted from fcc Sr (space group Fm-3m, ferromagnetic in r²SCAN, unlike the real metal; the moments lower it by about 8 meV per atom). That is for the growth of the host that favours the solute most, with a chemical potential, counted from the element at 0 K, of −1.64 eV for Ti, in equilibrium with elemental Si. It would be 4.50 eV on Si1 and 4.61 eV on Si2, in the growth that favours each. At saturation the heat on Ti is 4.02 eV, with chemical potentials, counted from the elements at 0 K, of −1.17 eV for Sr and −1.54 eV for Ti, in equilibrium with solid SrSi₂ from the Materials Project. The higher that is, the less dissolves.", "Relaxing moves the nearest atoms: 10 Si by 0.11 Å outwards on average. By the cell's stress and the host's bulk modulus, each atom of Sr would swell the crystal by 20.4 Å³, or 144% of a mean atom's volume. For the fixed cell's strain, 0.16 eV has been taken off its energy there. For so large a misfit, larger cells changed the heats by up to 0.2 eV in our tests. No moment was put on the solute."]}, "run_times": {"this_property": ["Choice of a supercell: 3 s on 16 vCPUs (AMD EPYC).", "r²SCAN single point, 9 runs: from 13 s (6 atoms, 1,800 k-points) to 1.9 min (54 atoms, 200 k-points) on 16 vCPUs, summing to 8.2 min.", "r²SCAN relaxation in a fixed cell, 6 runs (54 atoms, 3×3×3 k-mesh): from 23 s (4 steps) to 48 s (6 steps) on 16 vCPUs, summing to 3.2 min.", "Together these used 3.1 vCPU-hours.", "Its runs, timed or not, include those on the perfect crystal, but not any shared ones behind its elements' energies and its competing phases."]}}